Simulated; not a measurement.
{"formula": "Ti3Nb3Au2", "space_group": "R32", "property": "optical response and colour of a metal", "method": {"name": "r²SCAN", "program": "dft", "known_error": "In our tests on 21 metals, its reflectance near 633 nm missed the measured one by 4 percentage points in the median, but by 19 to 28 in copper, TiN and AuAl₂, and in an earlier test by 38 in VN."}, "notes": ["The spectrum is that of independent particles, without local fields or spin–orbit coupling. The free electrons' damping isn't calculated, but taken as 0.1 eV. The transitions between bands are smeared by 0.1 eV, and their lifetimes, which would smooth peaks and dips, are left out.", "A reflectance is a flat surface's at normal incidence, and the colour is that of its mirror reflection in daylight. They and ε are means over polarisations. The film is free-standing and has that mean ε, and the sunlight is AM1.5G. The sphere is far smaller than the wavelength, and a value for a range is a mean over photon energy.", "r²SCAN puts the filled d bands of Au too high, so any transitions from them begin too low, in a true metal by some tenths of an eV.", "The lowest plasmon is taken as the first energy at which ε₁ rises through zero with an ε₂ under 2, or under 5 if that zero is sharp. The strongest peak of energy loss can lie far higher. Over 8 eV ε₁ often grazes zero, so the plasmon can be many eV wide, and another zero could have counted. Its energy hasn't been tested against measurement."], "values": {"unscreened_plasma_energy_of_free_electrons_eV": 2.4, "polarisation_of_plasmon_and_onset": "none, as they are those of the mean ε", "lowest_plasmon_eV": 14.54, "interband_onset_eV": null, "reflectance_percent": {"450 nm": 64, "550 nm": 65, "633 nm": 69, "650 nm": 69}, "permittivity_at_633_nm": {"ε1": -13, "ε2": 31}, "interband_ε2": {"0.5 eV": 92, "0.75 eV": 81, "1 eV": 64, "1.25 eV": 56, "1.5 eV": 46, "2 eV": 29, "3 eV": 11, "5 eV": 10}, "plasmonic_quality_−ε1/ε2_at_633_nm": 0.42, "colour_CIELAB": {"L*": 85, "a*": 2, "b*": 2, "C*": 3}, "sunlight_absorbed_by_an_opaque_piece_percent": 33, "daylight_through_a_10_nm_film_percent": 17, "width_of_hyperbolic_range_eV": 0.0, "absorption_of_a_small_sphere_in_water_um2_per_um3": {"400 to 700 nm": 14, "700 to 1350 nm": 2.9}, "mean_interband_ε2_from_800_to_2500_nm": 66}, "structure": {"cell": {"a": 7.263, "c": 8.964}, "sites": [["Ti", "9d", 0.2527, 0, 0], ["Nb", "9e", 0.7559, 0, 0.5], ["Au", "6c", 0, 0, 0.24]], "relaxed_in": "r²SCAN", "starting_structure": "a guess, made by putting other elements into another crystal's structure, and relaxing or resizing it with learned potentials"}, "ground_state": {"method": "r²SCAN", "program": "dft", "energy_above_hull_meV_per_atom": 0, "magnetic_order": "none"}, "notes_on_the_results": {"notes": ["The mean ε₁ first rises through zero at 0.36 eV, but with an ε₂ of 123 that is too damped to count as a plasmon. The lowest zero that is sharp, or has little loss, is the plasmon at 14.54 eV.", "The mean ε₂ of the transitions between bands is already over 1 at 0.3 eV, the lowest energy that is looked at, so no onset is given. A clear window, in which it stays under 1 just above the plasmon, is looked for only where the plasmon lies under 5 eV.", "At 633 nm, depending on the polarisation, it reflects 70% across c and 67% along c, a contrast of 3 points.", "The absorption of a small sphere of it in water has no strong, clear peak between 0.5 and 5 eV, but rises to 50 μm² per μm³ by 5 eV. The sphere's plasmon needs ε₁ near −3.5 and a small ε₂.", "From 0.97 eV to 1.24 eV, ε₁ is negative for one polarisation and positive for another. But to count as hyperbolic it has to be larger in size than ε₂ in both, and no such range is 0.05 eV wide. Within that stretch it comes nearest at 1.13 eV, where ε is 5.8 + 63i across c and −5.5 + 58i along c."]}, "run_times": {"this_property": ["r²SCAN single point with independent-particle optics (8 atoms, 500 k-points, 128 bands, k·p interpolation between the k-points): 1.8 min on 4 vCPUs (AMD EPYC)."]}}